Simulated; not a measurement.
{"formula": "La2Au4Zn3In", "space_group": "P-4m2", "property": "Bader charges", "method": {"name": "r²SCAN, with Bader's analysis of the density", "program": "our DFT code", "known_error": "In our tests on over 100 crystals, our DFT code's and VASP's mean charges of an element differed by 0.01 e in the median, and by about 0.3 e at most, in perchlorates, where our DFT code's match a calculation with all the electrons."}, "notes": ["Sites are numbered by element in the order of the structure's list, and are given only where an element's atoms differ by 0.05 e or more.", "A Bader charge is not an oxidation state: in a salt it's usually smaller, and in an alloy it also counts how the atoms share the space.", "Our own script averages the atoms' charges, and gives any maximum of the density on a bond between two like atoms of a non-metal or metalloid to those atoms.", "Electrons between the atoms, as in an electride, count as an atom's unless the density has a maximum there.", "The values leave out spin–orbit coupling."], "structure": {"cell": {"a": 4.504, "c": 10.624}, "sites": [["La", "2g", 0, 0.5, 0.2411], ["Au", "1a", 0, 0, 0], ["Au", "1b", 0.5, 0.5, 0], ["Au", "2g", 0, 0.5, 0.6435], ["Zn", "1c", 0.5, 0.5, 0.5], ["Zn", "2g", 0, 0.5, 0.8793], ["In", "1d", 0, 0, 0.5]], "relaxed_in": "r²SCAN", "starting_structure": "a calculated one from the Alexandria database"}, "values": {"mean_charges_e": {"La": 1.68, "Au": -1.1, "Zn": 0.24, "In": 0.32}, "charges_of_unlike_sites_e": {"Au1": -0.89, "Au2": -0.89, "Au3": -1.31, "Zn1": 0.18, "Zn2": 0.27}, "mean_basin_volumes_Å3": {"La": 23.0, "Au": 26.0, "Zn": 15.0, "In": 20.4}}, "ground_state": {"method": "r²SCAN", "program": "our DFT code", "energy_above_hull_meV_per_atom": 20, "magnetic_order": "none"}, "run_times": {"this_property": ["Our DFT code, r²SCAN single point with Bader charges (10 atoms, 384 k-points): 47 s on 4 vCPUs (AMD EPYC)."]}}